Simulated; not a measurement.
{"series": "Responses to fields and strains: Fluorite oxides with 2 Er on cation sites and 1 anion vacancy, in a cell of 32 formula units, as a (001) film at -2% strain", "what_changes": "the host", "about": "These values are gathered from the members' own records, and the series may have further members that aren't given here. A pair of members is compared in the methods that have both. The methods disagree on it if two put it in opposite orders, each by more than any stated margin, and it's otherwise too close to tell if one is within that margin. Signs are counted likewise. A percentage is null where the mean size is within the margin. Agreement between methods doesn't show that they're right.", "quantities": [{"quantity": "the polar phase's static permittivity normal to the film", "methods_and_checks": ["DFT, for one domain at 0 K, from structures that the learned potential PET-MAD proposed. Each functional has its own relaxations. Against measurements, the static permittivity of stress-free cells in r²SCAN+rVV10 had errors of −31 to +145% (8 values) in HfO2 and its alloys and −11 to +27% (6 values) in ZrO2 and its alloys."], "members": [{"member": "Hf0.5Zr0.5O2", "r²SCAN+rVV10": 24.0, "r²SCAN": 24.4, "PBEsol": 24.9, "LDA": 24.1}, {"member": "HfO2", "r²SCAN+rVV10": 21.3, "r²SCAN": 21.7, "PBEsol": 22.2, "LDA": 21.3}, {"member": "ZrO2", "r²SCAN+rVV10": 27.9, "r²SCAN": 28.2, "PBEsol": 28.7, "LDA": 28.6}], "agreement": {"margin": 0.3, "all methods": {"on_each_member's_sign": {"agree": 3, "disagree": 0}, "on_each_pair's_order": {"agree": 3, "disagree": 0}}, "r²SCAN against r²SCAN+rVV10": {"on_each_member's_sign": {"agree": 3, "disagree": 0}, "on_each_pair's_order": {"agree": 3, "disagree": 0}, "mean_difference": 0.367, "mean_absolute_difference_as_percent_of_the_mean_size": 1.5, "mean_absolute_difference_in_changes_between_members_as_percent_of_their_mean_size": 1.5}, "PBEsol against r²SCAN+rVV10": {"on_each_member's_sign": {"agree": 3, "disagree": 0}, "on_each_pair's_order": {"agree": 3, "disagree": 0}, "mean_difference": 0.867, "mean_absolute_difference_as_percent_of_the_mean_size": 3.6, "mean_absolute_difference_in_changes_between_members_as_percent_of_their_mean_size": 1.5}, "LDA against r²SCAN+rVV10": {"on_each_member's_sign": {"agree": 3, "disagree": 0}, "on_each_pair's_order": {"agree": 3, "disagree": 0}, "mean_difference": 0.267, "mean_absolute_difference_as_percent_of_the_mean_size": 1.1, "mean_absolute_difference_in_changes_between_members_as_percent_of_their_mean_size": 10.6}}}, {"quantity": "the polar phase's e33, in C/m²", "methods_and_checks": ["DFT, for one domain at 0 K, from structures that the learned potential PET-MAD proposed. Each functional has its own relaxations. Signs are for an axis along the polarisation, as counted from the fluorite structure. This quantity wasn't checked against measurements in HfO2 or ZrO2."], "members": [{"member": "Hf0.5Zr0.5O2", "r²SCAN+rVV10": -0.89, "r²SCAN": -0.66, "PBEsol": -0.77, "LDA": -1.01}, {"member": "HfO2", "r²SCAN+rVV10": -0.82, "r²SCAN": -0.64, "PBEsol": -0.73, "LDA": -0.91}, {"member": "ZrO2", "r²SCAN+rVV10": -0.92, "r²SCAN": -0.65, "PBEsol": -0.79, "LDA": -1.08}], "agreement": {"margin": 0.015, "all methods": {"on_each_member's_sign": {"agree": 3, "disagree": 0}, "on_each_pair's_order": {"agree": 1, "disagree": 0, "too_close_to_tell": 2}}, "r²SCAN against r²SCAN+rVV10": {"on_each_member's_sign": {"agree": 3, "disagree": 0}, "on_each_pair's_order": {"agree": 1, "disagree": 0, "too_close_to_tell": 2}, "mean_difference": 0.227, "mean_absolute_difference_as_percent_of_the_mean_size": 25.9, "mean_absolute_difference_in_changes_between_members_as_percent_of_their_mean_size": 90.0}, "PBEsol against r²SCAN+rVV10": {"on_each_member's_sign": {"agree": 3, "disagree": 0}, "on_each_pair's_order": {"agree": 3, "disagree": 0}, "mean_difference": 0.113, "mean_absolute_difference_as_percent_of_the_mean_size": 12.9, "mean_absolute_difference_in_changes_between_members_as_percent_of_their_mean_size": 40.0}, "LDA against r²SCAN+rVV10": {"on_each_member's_sign": {"agree": 3, "disagree": 0}, "on_each_pair's_order": {"agree": 3, "disagree": 0}, "mean_difference": -0.123, "mean_absolute_difference_as_percent_of_the_mean_size": 14.1, "mean_absolute_difference_in_changes_between_members_as_percent_of_their_mean_size": 70.0}}}, {"quantity": "the polar phase's d33 with its plane clamped, in pm/V", "methods_and_checks": ["DFT, for one domain at 0 K, from structures that the learned potential PET-MAD proposed. Each functional has its own relaxations. Signs are for an axis along the polarisation, as counted from the fluorite structure. This quantity wasn't checked against measurements in HfO2 or ZrO2."], "members": [{"member": "Hf0.5Zr0.5O2", "r²SCAN+rVV10": -2.18, "r²SCAN": -1.62, "PBEsol": -1.97, "LDA": -2.46}, {"member": "HfO2", "r²SCAN+rVV10": -1.94, "r²SCAN": -1.5, "PBEsol": -1.79, "LDA": -2.14}, {"member": "ZrO2", "r²SCAN+rVV10": -2.3, "r²SCAN": -1.62, "PBEsol": -2.04, "LDA": -2.63}], "agreement": {"margin": 0.05, "all methods": {"on_each_member's_sign": {"agree": 3, "disagree": 0}, "on_each_pair's_order": {"agree": 2, "disagree": 0, "too_close_to_tell": 1}}, "r²SCAN against r²SCAN+rVV10": {"on_each_member's_sign": {"agree": 3, "disagree": 0}, "on_each_pair's_order": {"agree": 2, "disagree": 0, "too_close_to_tell": 1}, "mean_difference": 0.56, "mean_absolute_difference_as_percent_of_the_mean_size": 26.2, "mean_absolute_difference_in_changes_between_members_as_percent_of_their_mean_size": 66.7}, "PBEsol against r²SCAN+rVV10": {"on_each_member's_sign": {"agree": 3, "disagree": 0}, "on_each_pair's_order": {"agree": 3, "disagree": 0}, "mean_difference": 0.207, "mean_absolute_difference_as_percent_of_the_mean_size": 9.7, "mean_absolute_difference_in_changes_between_members_as_percent_of_their_mean_size": 30.6}, "LDA against r²SCAN+rVV10": {"on_each_member's_sign": {"agree": 3, "disagree": 0}, "on_each_pair's_order": {"agree": 3, "disagree": 0}, "mean_difference": -0.27, "mean_absolute_difference_as_percent_of_the_mean_size": 12.6, "mean_absolute_difference_in_changes_between_members_as_percent_of_their_mean_size": 36.1}}}, {"quantity": "the tetragonal phase's static permittivity normal to the film, with its fourfold axis in the film's plane", "methods_and_checks": ["DFT, for one domain at 0 K, from structures that the learned potential PET-MAD proposed. Each functional has its own relaxations. Against measurements, the static permittivity of stress-free cells in r²SCAN+rVV10 had errors of −31 to +145% (8 values) in HfO2 and its alloys and −11 to +27% (6 values) in ZrO2 and its alloys."], "members": [{"member": "Hf0.5Zr0.5O2", "r²SCAN+rVV10": 45.0, "r²SCAN": 51.7, "PBEsol": 48.0, "LDA": 39.6}, {"member": "HfO2", "r²SCAN+rVV10": 48.5, "r²SCAN": 60.6, "PBEsol": 51.5, "LDA": 41.9}, {"member": "ZrO2", "r²SCAN+rVV10": 43.5, "r²SCAN": 48.9, "PBEsol": 46.2, "LDA": 38.1}], "agreement": {"margin": 0.4, "all methods": {"on_each_member's_sign": {"agree": 3, "disagree": 0}, "on_each_pair's_order": {"agree": 3, "disagree": 0}}, "r²SCAN against r²SCAN+rVV10": {"on_each_member's_sign": {"agree": 3, "disagree": 0}, "on_each_pair's_order": {"agree": 3, "disagree": 0}, "mean_difference": 8.07, "mean_absolute_difference_as_percent_of_the_mean_size": 17.7, "mean_absolute_difference_in_changes_between_members_as_percent_of_their_mean_size": 134.0}, "PBEsol against r²SCAN+rVV10": {"on_each_member's_sign": {"agree": 3, "disagree": 0}, "on_each_pair's_order": {"agree": 3, "disagree": 0}, "mean_difference": 2.9, "mean_absolute_difference_as_percent_of_the_mean_size": 6.4, "mean_absolute_difference_in_changes_between_members_as_percent_of_their_mean_size": 6.0}, "LDA against r²SCAN+rVV10": {"on_each_member's_sign": {"agree": 3, "disagree": 0}, "on_each_pair's_order": {"agree": 3, "disagree": 0}, "mean_difference": -5.8, "mean_absolute_difference_as_percent_of_the_mean_size": 12.7, "mean_absolute_difference_in_changes_between_members_as_percent_of_their_mean_size": 24.0}}}, {"quantity": "the monoclinic phase's static permittivity normal to the film, with its long axis (when stress-free) along the film's normal and its twofold axis in the film's plane", "methods_and_checks": ["DFT, for one domain at 0 K, from structures that the learned potential PET-MAD proposed. Each functional has its own relaxations. Against measurements, the static permittivity of stress-free cells in r²SCAN+rVV10 had errors of −31 to +145% (8 values) in HfO2 and its alloys and −11 to +27% (6 values) in ZrO2 and its alloys."], "members": [{"member": "Hf0.5Zr0.5O2", "r²SCAN+rVV10": 15.1, "r²SCAN": 15.4, "PBEsol": 15.7, "LDA": 15.0}, {"member": "HfO2", "r²SCAN+rVV10": 14.3, "r²SCAN": 14.6, "PBEsol": 15.0, "LDA": 14.3}, {"member": "ZrO2", "r²SCAN+rVV10": 16.0, "r²SCAN": 16.2, "PBEsol": 16.5, "LDA": 15.7}], "agreement": {"margin": 0.2, "all methods": {"on_each_member's_sign": {"agree": 3, "disagree": 0}, "on_each_pair's_order": {"agree": 3, "disagree": 0}}, "r²SCAN against r²SCAN+rVV10": {"on_each_member's_sign": {"agree": 3, "disagree": 0}, "on_each_pair's_order": {"agree": 3, "disagree": 0}, "mean_difference": 0.267, "mean_absolute_difference_as_percent_of_the_mean_size": 1.8, "mean_absolute_difference_in_changes_between_members_as_percent_of_their_mean_size": 5.9}, "PBEsol against r²SCAN+rVV10": {"on_each_member's_sign": {"agree": 3, "disagree": 0}, "on_each_pair's_order": {"agree": 3, "disagree": 0}, "mean_difference": 0.6, "mean_absolute_difference_as_percent_of_the_mean_size": 4.0, "mean_absolute_difference_in_changes_between_members_as_percent_of_their_mean_size": 11.8}, "LDA against r²SCAN+rVV10": {"on_each_member's_sign": {"agree": 3, "disagree": 0}, "on_each_pair's_order": {"agree": 3, "disagree": 0}, "mean_difference": -0.133, "mean_absolute_difference_as_percent_of_the_mean_size": 0.9, "mean_absolute_difference_in_changes_between_members_as_percent_of_their_mean_size": 17.6}}}]}